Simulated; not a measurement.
{"formula": "Sr2Cu3ZnSn4", "space_group": "P-4m2", "property": "optical response and colour of a metal", "method": {"name": "r²SCAN", "program": "dft", "known_error": "In our tests on 21 metals, its reflectance near 633 nm missed the measured one by 4 percentage points in the median, but by 19 to 28 in copper, TiN and AuAl₂, and in an earlier test by 38 in VN."}, "notes": ["The spectrum is that of independent particles, without local fields or spin–orbit coupling. The free electrons' damping isn't calculated, but taken as 0.1 eV. The transitions between bands are smeared by 0.1 eV, and their lifetimes, which would smooth peaks and dips, are left out.", "A reflectance is a flat surface's at normal incidence, and the colour is that of its mirror reflection in daylight. They and ε are means over polarisations. The film is free-standing and has that mean ε, and the sunlight is AM1.5G. The sphere is far smaller than the wavelength, and a value for a range is a mean over photon energy. The dip is the lowest clear local minimum from 390 to 750 nm, and its place is only rough.", "r²SCAN puts the filled d bands of Cu too high, so any transitions from them begin too low, in a true metal by some tenths of an eV.", "The lowest plasmon is taken as the first energy at which ε₁ rises through zero with an ε₂ under 2, or under 5 if that zero is sharp. The strongest peak of energy loss can lie far higher. Over 8 eV ε₁ often grazes zero, so the plasmon can be many eV wide, and another zero could have counted. Its energy hasn't been tested against measurement."], "values": {"unscreened_plasma_energy_of_free_electrons_eV": 5.22, "least_unscreened_plasma_energy_over_polarisations_eV": 3.89, "polarisation_of_plasmon_and_onset": "across c", "lowest_plasmon_eV": 12.1, "interband_onset_eV": null, "reflectance_percent": {"450 nm": 47, "550 nm": 41, "633 nm": 45, "650 nm": 47}, "permittivity_at_633_nm": {"ε1": -1.5, "ε2": 9.0}, "dip_in_reflectance": {"wavelength_nm": 570, "reflectance_percent": 39}, "interband_ε2": {"0.5 eV": 51, "0.75 eV": 26, "1 eV": 18, "1.25 eV": 14, "1.5 eV": 13, "2 eV": 8.6, "3 eV": 13, "5 eV": 5.6}, "plasmonic_quality_−ε1/ε2_at_633_nm": 0.17, "colour_CIELAB": {"L*": 71, "a*": 0, "b*": -5, "C*": 5}, "sunlight_absorbed_by_an_opaque_piece_percent": 40, "daylight_through_a_10_nm_film_percent": 37, "width_of_hyperbolic_range_eV": 0.0, "absorption_of_a_small_sphere_in_water_um2_per_um3": {"400 to 700 nm": 18, "700 to 1350 nm": 8.5}, "mean_interband_ε2_from_800_to_2500_nm": 22}, "structure": {"cell": {"a": 4.51, "c": 11.065}, "sites": [["Sr", "2g", 0, 0.5, 0.2457], ["Cu", "1a", 0, 0, 0], ["Cu", "2g", 0, 0.5, 0.6331], ["Zn", "1b", 0.5, 0.5, 0], ["Sn", "1c", 0.5, 0.5, 0.5], ["Sn", "1d", 0, 0, 0.5], ["Sn", "2g", 0, 0.5, 0.8674]], "relaxed_in": "r²SCAN", "starting_structure": "a calculated one from the Alexandria database"}, "ground_state": {"method": "r²SCAN", "program": "dft", "energy_above_hull_meV_per_atom": 22, "magnetic_order": "none"}, "notes_on_the_results": {"notes": ["The free electrons' plasma energy is 5.22 eV (5.8 across c and 3.9 along c). The plasmon is given for light polarised across c, where the crystal conducts best. That polarisation's ε₁ first rises through zero at 2.13 eV, but with an ε₂ of 10 that is too damped to count as a plasmon. The lowest zero that is sharp, or has little loss, is the plasmon at 12.10 eV.", "Up to 8 eV, the mean ε₂ of the transitions between bands has a local peak of 14 at 2.4 eV. For light polarised across c, the ε₂ of the transitions between bands is already over 1 at 0.3 eV, the lowest energy that is looked at, so no onset is given. A clear window, in which it stays under 1 just above the plasmon, is looked for only where the plasmon lies under 5 eV.", "At 633 nm, by axis, ε is −4.3 + 10i across c and 4.1 + 6.2i along c. Depending on the polarisation, it reflects 53% across c and 28% along c, a contrast of 26 points by the unrounded values.", "Between 0.5 and 5 eV, a small sphere of it in water absorbs with its most prominent peak at 2.02 eV, where its cross-section for each volume is 18 μm² per μm³ and ε is −2.8 + 10i for the polarisation that absorbs most. By 5 eV that cross-section has risen further, to 95. The sphere's plasmon needs ε₁ near −3.5 and a small ε₂.", "From 2.37 eV to 3.44 eV, ε₁ is negative for one polarisation and positive for another, and that is the widest of several such stretches. But to count as hyperbolic it has to be larger in size than ε₂ in both, and no such range is 0.05 eV wide. Within that stretch it comes nearest at 3.08 eV, where ε is −2.3 + 13i across c and 3.1 + 14i along c."]}, "run_times": {"this_property": ["r²SCAN single point with independent-particle optics (10 atoms, 256 k-points, 128-point k-mesh for the optics, 148 bands, k·p interpolation between the k-points): 1.9 min on 4 vCPUs (AMD EPYC)."]}}